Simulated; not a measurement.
{"property": "capture of carriers at a defect's level", "host": "α-Al₂O₃", "formula": "Al2O3", "space_group": "R-3c", "defect": "Ga on a site of Al next to La on a site of Al", "symbol": "Ga_Al–La_Al", "level": "(+1/0)", "series": ["Capture at the levels of Ga_Al–La_Al in α-Al₂O₃", "Capture at the (+1/0) level of Ga_Al in α-Al₂O₃, alone and with a neighbouring defect", "Capture at the (+1/0) level of La_Al in α-Al₂O₃, alone and with a neighbouring defect"], "method": "Every value is calculated by DFT, and not measured, in our plane-wave PAW DFT code. Each is under its method's name: the screened hybrid HSE06; DD-r²SCAN, which is r²SCAN with a share of 1/ε∞ = 0.322 of unscreened exact exchange; the middle-range hybrid HISS; or plain r²SCAN, whose gap is too narrow. The cell has 190 sites, on r²SCAN's lattice, with one mean-value k-point and smooth cutoffs centred on 510 eV (HSE06 and HISS) and 540 eV (DD-r²SCAN and r²SCAN). Each charge's start came from a search of many sites, shapes and spins in r²SCAN and HSE06, on an earlier build. HSE06 relaxed those starts. To find two states that a downhill path joins, one charge's structure is then given the other charge and relaxed. Each method relaxed both states at those spins, and followed each along the line through the minima, with closed shells kept unpolarised. Lower electronic states were searched for at both minima's structures, and not at the other points. The points take a looser SCF tolerance than the default, which moved a test's energy by under 0.2 meV. Where the carrier leaves its orbital on the defect, the difference of the two curves is extended as a straight line. Levels have Kumagai and Oba's correction (Phys. Rev. B 89, 195205), and count from that method's own band edges. The ions beyond the cell are added, as a second vibration that a point charge displaces, to the relaxation energies, Huang–Rhys factors, light, barriers and cross-sections. Cross-sections follow Alkauskas, Yan and Van de Walle (Phys. Rev. B 90, 075202), on each method's anharmonic curves. All take HSE06's electron–phonon coupling with the bands within 26 meV of the edge, uncorrected for the cell's charge, and a point charge's Sommerfeld factor at HSE06's harmonic mean mass. That analysis is by our own code. There is no spin–orbit coupling, dispersion term, vibrational entropy or narrowing of the gap by vibrations.", "lab_check": {"result": "This kind missed most of the marks that were set before it was compared with measurements. Only its levels passed. The figures are HSE06's, mostly for Si, Ge and GaN, and no gate oxide or silicon nitride was checked.", "levels": "Passed in HSE06 and DD-r²SCAN, and missed in the other two. 55 of 57 were found, and missed by 0.13 eV on average (10% of the gap), and by up to 0.67. DD-r²SCAN's missed by 0.13, HISS's by 0.18 and r²SCAN's by 0.28. Differences within a host missed by 0.14 eV, which is 90% of their mean size, though those over 0.2 eV had the right sign in 93% of pairs. The only three in oxides (Ga₂O₃ and ZnO) were all about 0.4 eV too shallow (34 to 71% of their depth). HSE06's gaps of GaN and AlN are 8% too narrow, and the other hybrids' 5 to 16% too wide. Oxides' gaps may be further off.", "relaxation_energies": "Missed. 20 were too large by 0.17 eV on average (53% of the measured mean), as an offset and not a factor, and the other hybrids' were larger still. In GaN about 0.07 eV of that comes from how the measured ones are defined. Changes within a host were good to 28%, and those over 0.1 eV had the right sign in 96% of pairs. Ten phonon energies were 37% too low, largely as they leave out the ions beyond the cell.", "light": "Missed. All 16 energies were too low, by 0.45 eV on average (17%; DD-r²SCAN's missed by 12% and HISS's by 11%) and by up to 1.3 in ZnO, though changes over 0.2 eV within a host all had the right sign. Ten widths in GaN were within 11% on average, but their order was unreliable.", "cross_sections": "Missed badly. 30 of 44 got a value. The 16 that release under three times their relaxation energy were off by a median factor of 10, and by up to 10⁵. The other 14 were off by a median factor of about 6,000, and by up to 10¹⁰ or more, nearly all too low, as were all 7 at attractive centres.", "barriers": "Missed. The cross-sections' own had a value for only 11, which missed by 0.02 eV on average, or as much as their size. Of the 16 classical barriers on the curves, 8 were under 0.1 eV, and the rest were 0.12 to 2.3 eV. So a high barrier or a small cross-section here doesn't show that the real capture is slow."}, "known_error": "A random sample, of 69 levels of 25 defects, was repeated in HSE06 in a cell about twice as large, at one k-point. In gaps over 2 eV the levels moved by 0.3% of the gap on average, the relaxation energies by 1.5% of their mean and the barriers by 5% of theirs. In narrower gaps those were 1.3%, 7% and 27%, the last mostly in a few cases. Cross-sections typically moved under twofold, but at worst by over 10⁵ (in Ge). By the later, fuller set of those repeats, about one in nine distances between the minima, and one in seven Huang–Rhys factors, moved by 10% or more. Searching 26 crossings in all coordinates changed their barriers by about 20% of their mean, and lowered 5 by over 0.1 eV. In a small cell, VASP's HSE06 repeated 172 sums of the two relaxation energies to 0.3% of their mean in the wider gaps, and to 0.5% in the narrower. In one more it ended in another electronic state, and was 55% higher. A barrier that rests on an extended curve is rough. Searching 61 defects again, with three times the random moves, found a lower state at 7 of their 183 stable charges (4%).", "definitions": "Q is the mass-weighted distance along the straight line from the higher charge's minimum (x = 0) to the lower's (x = 1). A charge's relaxation energy is its energy at the other's structure above its own minimum. Its phonon energy is from the cell's curvature along Q about that minimum, and its Huang–Rhys factor counts the phonons in its relaxation. A barrier on the curves is the least classical energy at which the two states meet, with the carrier at its band's edge. Tunnelling or a crossing off the line can make a real activation energy far lower, and a repulsive centre's field adds to it. Marcus's is (released − λ)²/4λ, for the mean relaxation energy λ, where the two are within twofold. A capture is inverted if it releases more than the final charge's relaxation energy. Light's energies are vertical ones, between the level and that band's edge. They're given where they lie in the gap and both charges keep the carrier on the defect, and don't show that it glows. A width is at half height, for a Gaussian. It takes one vibration along the line for all those in the cell, and so is narrower than they would give wherever soft and stiff ones both take part. A cross-section is for direct capture by many phonons alone, into one final structure, and is the coefficient over √(3kT/m), with the density-of-states mass. It leaves out capture through excited or hydrogen-like states, other vibrations, Auger capture and light, so a real one can be far larger. The carrier is taken to be in its band, though many oxides trap holes by themselves. A host's atom between the sites, with an empty site beside it, has sometimes just swung aside by about 1 Å, with its bonds whole. A small v is a vacancy.", "notes_with_values_in_HSE06_unless_they_name_another_method": ["Some of these results are doubtful; see the notes after them."], "band_gap_eV": {"HSE06": 8.11, "DD-r²SCAN": 10.15, "HISS": 9.45, "r²SCAN": 7.15}, "level_above_valence_band_eV": {"HSE06": 0.84, "DD-r²SCAN": 1.82, "HISS": 1.29, "r²SCAN": 0.31}, "distance_between_the_minima_u½Å": {"HSE06": 2.4, "DD-r²SCAN": 2.61, "HISS": 2.61, "r²SCAN": 1.44}, "longest_move_of_an_atom_Å": {"HSE06": 0.2, "DD-r²SCAN": 0.22, "HISS": 0.22, "r²SCAN": 0.1}, "part_of_each_relaxation_energy_from_ions_beyond_the_cell_eV": 0.39, "states": [{"charge": 1, "net_spin_μB": 1, "structure_in_HSE06": "One Ga lies on a 6-fold site of Al, with 6 O at 1.82 to 2.36 Å. One La lies 0.55 Å from a 6-fold site of Al, with 10 O at 2.14 to 3.04 Å. Those two atoms are 3.25 Å apart.", "relaxation_is_a_rough_one_from_an_extended_curve_in": "r²SCAN", "relaxation_energy_eV": {"HSE06": 0.99, "DD-r²SCAN": 1.38, "HISS": 1.35, "r²SCAN": 0.64}, "phonon_energy_meV": {"HSE06": 36, "DD-r²SCAN": 39, "HISS": 39, "r²SCAN": 32}, "Huang_Rhys_factor": {"HSE06": 20.0, "DD-r²SCAN": 29.0, "HISS": 28.0, "r²SCAN": 11.0}}, {"charge": 0, "net_spin_μB": 0, "structure_in_HSE06": "One Ga lies on a 6-fold site of Al, with 6 O at 1.86 to 2.09 Å. One La lies 0.55 Å from a 6-fold site of Al, with 9 O at 2.14 to 2.86 Å. Those two atoms are 3.28 Å apart.", "relaxation_energy_eV": {"HSE06": 1.62, "DD-r²SCAN": 1.85, "HISS": 1.85, "r²SCAN": 0.82}, "phonon_energy_meV": {"HSE06": 44, "DD-r²SCAN": 45, "HISS": 45, "r²SCAN": 42}, "Huang_Rhys_factor": {"HSE06": 32.0, "DD-r²SCAN": 36.0, "HISS": 36.0, "r²SCAN": 14.0}}], "electron_capture": {"reaction": "Ga_Al–La_Al(+1) + e⁻ → Ga_Al–La_Al(0)", "centre": "attractive", "energy_released_eV": {"HSE06": 7.27, "DD-r²SCAN": 8.33, "HISS": 8.15, "r²SCAN": 6.84}, "barrier_rests_on_an_extended_curve_in": "r²SCAN", "barrier_on_the_curves_eV": {"HSE06": "over 2.5", "DD-r²SCAN": "over 2.5", "HISS": "over 2.5", "r²SCAN": "over 2.5"}, "Marcus's_barrier_eV": {"HSE06": "over 2.5", "DD-r²SCAN": "over 2.5", "HISS": "over 2.5", "r²SCAN": "over 2.5"}, "emitted_light_eV": {"HSE06": 5.65, "DD-r²SCAN": 6.48, "HISS": 6.31, "r²SCAN": 6.03}, "its_width_at_0_K_eV": {"HSE06": 0.74, "DD-r²SCAN": 0.76, "HISS": 0.76, "r²SCAN": 0.6}, "absorbed_light_that_frees_the_carrier_eV": {"DD-r²SCAN": 9.71}, "doubts_on_the_cross_section": "In HSE06 the capture releases over three times its relaxation energy, where one vibration gives far too little, and other routes usually take over. An attractive centre often captures much faster through its hydrogen-like states.", "direct_multiphonon_cross_section_at_300_K_cm²": {"HSE06": "under 1e-24", "DD-r²SCAN": "under 1e-24", "HISS": "under 1e-24", "r²SCAN": "under 1e-24"}, "in_HSE06": {"coupling_eV_per_u½Å": 0.027, "coupling_taken_at": "Ga_Al–La_Al(0)", "Sommerfeld_factor_at_300_K": 10.0}}, "hole_capture": {"reaction": "Ga_Al–La_Al(0) + h⁺ → Ga_Al–La_Al(+1)", "centre": "neutral", "energy_released_eV": {"HSE06": 0.84, "DD-r²SCAN": 1.82, "HISS": 1.29, "r²SCAN": 0.31}, "barrier_rests_on_an_extended_curve_in": "DD-r²SCAN, HISS and r²SCAN", "barrier_on_the_curves_eV": {"HSE06": 0.01, "DD-r²SCAN": 0.02, "HISS": 0.01, "r²SCAN": 0.05}, "Marcus's_barrier_eV": {"HSE06": 0.04, "DD-r²SCAN": 0.01, "HISS": 0.01, "r²SCAN": 0.06}, "emitted_light_eV": {"DD-r²SCAN": 0.44}, "absorbed_light_that_frees_the_carrier_eV": {"HSE06": 2.46, "DD-r²SCAN": 3.67, "HISS": 3.14, "r²SCAN": 1.12}, "direct_multiphonon_cross_section_at_300_K_cm²": {"HSE06": 1.4e-14, "DD-r²SCAN": 8.6e-15, "HISS": 1.1e-14, "r²SCAN": 1.7e-15}, "its_range_among_the_hybrids_in_decades": 0.2, "in_HSE06": {"coupling_eV_per_u½Å": 0.028, "coupling_taken_at": "Ga_Al–La_Al(+1)", "Sommerfeld_factor_at_300_K": 1.0, "coefficient_at_300_K_cm³_per_s": 1.1e-07, "cross_section_cm²": {"150 K": 2e-14, "450 K": 1e-14}, "its_activation_energy_near_300_K_eV": -0.02}}, "agreement_between_methods": {"the_level_lies": {"in the gap's lower half": "HSE06, DD-r²SCAN, HISS and r²SCAN"}, "the_lower_barrier_on_the_curves_is": {"the hole's": "HSE06, DD-r²SCAN, HISS and r²SCAN"}, "the_electron's_capture_is": {"inverted": "HSE06, DD-r²SCAN, HISS and r²SCAN"}, "the_hole's_capture_is": {"not inverted": "HSE06, HISS and r²SCAN", "inverted": "DD-r²SCAN"}, "range_of_λ_among_the_hybrids_as_percent_of_its_mean": 21}, "atoms_in_HSE06": {"orbital_that_takes_the_carrier": "By Löwdin's projections at x = 0.5 and one k-point, which can make like atoms differ, it has 40% on O8 (mostly p), 30% on O4 (mostly p) and 6% on La1 (mostly p), and 2% on the half of the atoms that is furthest from the defect.", "bonds_and_near_distances_that_change_most_Å_from_+1_to_0": ["O8–Ga1 2.363 → 2.095", "O4–O8 2.13 → 2.33", "Al1–O8 1.926 → 1.798", "O2–Ga1 1.853 → 1.947", "O10–La1 3.204 → 3.112", "O4–Al2 1.890 → 1.804", "O11–Al3 1.878 → 1.964"], "columns": "atom | place at x = 0, in Å from the defect's middle | move to x = 1, in Å | moments at x = 0 and 1, in μB | Bader charges likewise", "nearest_atoms": ["Ga1 | 1.18 -0.64 0.92 | 0.02 -0.10 -0.16 | 0.00 0.00 | 2.02 2.03", "La1 | -1.18 0.64 -0.92 | -0.05 0.07 0.01 | 0.03 0.00 | 2.12 2.10", "O1 | 2.88 -0.79 1.55 | 0.00 0.00 0.01 | 0.00 0.00 | -1.59 -1.60", "O2 | 0.33 0.91 1.48 | 0.03 -0.04 -0.02 | 0.00 0.00 | -1.59 -1.61", "O3 | 0.21 -2.12 1.64 | -0.01 -0.01 -0.02 | 0.00 0.00 | -1.61 -1.62", "O4 | 0.07 -1.17 -0.58 | -0.18 0.07 -0.05 | 0.29 0.00 | -1.33 -1.54", "O5 | 1.85 0.62 -0.64 | 0.00 0.01 -0.01 | 0.00 0.00 | -1.64 -1.65", "O6 | -0.29 2.56 -0.60 | 0.03 0.04 0.00 | 0.01 0.00 | -1.62 -1.63", "O7 | -3.30 0.62 -0.61 | -0.05 -0.01 0.01 | 0.00 0.00 | -1.62 -1.63", "O8 | 2.00 -2.04 -0.79 | 0.03 0.04 0.10 | 0.54 0.00 | -1.21 -1.66", "O9 | -1.95 2.05 -2.83 | 0.00 0.02 -0.02 | 0.01 0.00 | -1.67 -1.67", "Al1 | 3.61 -2.06 0.26 | -0.02 -0.01 -0.06 | 0.01 0.00 | 2.59 2.59", "Al2 | -1.24 -2.21 0.28 | -0.01 0.03 -0.03 | 0.01 0.00 | 2.58 2.59", "O10 | -2.68 3.46 -0.63 | 0.00 -0.01 0.00 | 0.00 0.00 | -1.72 -1.72", "Al3 | 1.11 -3.51 -1.53 | 0.06 0.08 0.07 | 0.01 0.00 | 2.59 2.59", "O11 | 0.39 -4.69 -2.79 | 0.02 0.01 0.02 | 0.00 0.00 | -1.73 -1.73"]}, "curves_in_HSE06": {"columns": "x | Q in u½Å | the cell's energy in eV above its own minimum, of Ga_Al–La_Al(+1) | of Ga_Al–La_Al(0). Brackets mark a point that the curve leaves out, as one charge's electrons are changing their state there or before it, and a dash one that wasn't obtained.", "points": ["-1.64 | -3.93 | 2.600 | 7.766", "-1.21 | -2.91 | 1.403 | 5.575", "-0.80 | -1.93 | 0.607 | 3.791", "-0.41 | -0.99 | 0.156 | 2.379", "0.00 | 0.00 | 0.000 | 1.225", "0.25 | 0.60 | 0.053 | 0.701", "0.50 | 1.20 | 0.197 | 0.318", "0.75 | 1.80 | 0.395 | 0.081", "1.00 | 2.40 | 0.591 | 0.000", "1.33 | 3.20 | (0.773) | 0.150", "1.66 | 3.98 | – | 0.615", "1.98 | 4.76 | – | 1.417", "2.31 | 5.54 | – | 2.622"]}, "host_crystal": {"primitive_cell_Å": ["-4.7596 0.0000 0.0000", "2.3798 -4.1219 0.0000", "-2.3798 1.3740 4.3321"], "supercell_matrix": [[-2, -3, -1], [0, 2, -1], [3, 0, -1]], "nearest_image_Å": 12.7, "means_over_directions_in_r²SCAN": {"optical_permittivity": 3.1, "static_permittivity": 10.1, "mean_longitudinal_optical_phonon_meV": 108}, "masses_of_one_band_and_valley_in_HSE06": {"electron": {"density_of_states": 0.38, "harmonic_mean": 0.38}, "hole": {"density_of_states": 2.1, "harmonic_mean": 0.9}}}, "notes_on_the_results": {"notes_with_values_in_HSE06_unless_they_name_another_method": ["In DD-r²SCAN and HISS the carrier changes its orbital on the defect between the minima. The curves keep to one orbital, so barriers beyond that change are less sure."]}, "run_times": ["HSE06 relaxation and search for lower electronic states in our DFT code, 3 runs (190 atoms): 20 to 27 s each on one H100.", "HSE06 in our DFT code: both charges' relaxations, the points of both curves, and the searches for lower electronic states (190 atoms): 148 s on one H100.", "HSE06 relaxation of the perfect supercell, and band edges in the primitive cell, in our DFT code (190 atoms): 22 s on one H200.", "HSE06 electron–phonon couplings with the band edges in our DFT code (190 atoms): 118 s on one H100.", "DD-r²SCAN in our DFT code: both charges' relaxations, the points of both curves, and the searches for lower electronic states (190 atoms): 211 s on one H100.", "DD-r²SCAN relaxation of the perfect supercell, and band edges in the primitive cell, in our DFT code (190 atoms): 14 s on one H200.", "HISS in our DFT code: both charges' relaxations, the points of both curves, and the searches for lower electronic states (190 atoms): 251 s on one H100.", "HISS relaxation of the perfect supercell, and band edges in the primitive cell, in our DFT code (190 atoms): 28 s on one H200.", "r²SCAN in our DFT code: both charges' relaxations, the points of both curves, and the searches for lower electronic states (190 atoms): 803 s on 32 vCPUs (AMD EPYC 9755).", "r²SCAN relaxation of the perfect supercell, and band edges in the primitive cell, in our DFT code (190 atoms): 12 s on 32 vCPUs (AMD EPYC)."]}